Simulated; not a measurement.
{"property": "binding of a point defect to a dislocation", "host": "BAs", "host_structure": "zinc-blende", "dislocation": "30° Shockley partial", "burgers_vector": "1/6⟨112⟩, 1.95 Å long", "line": "⟨110⟩", "glide_plane": "{111}", "core": "As core", "form": "glide set, with its core atoms paired along the line", "defect": "Al in place of B", "series": ["Substitutes for B, and its vacancy, at the 30° Shockley partial (As core) in BAs, by defect", "Al in place of B at the dislocations of BAs, by dislocation"], "definition": "The defect's energy in the perfect crystal less that at its best place found at the core, each over the same cell without it, so that a positive value means attraction. The defect is defined by the atoms added and removed, and may take any shape. The main value has the Fermi level at the middle of each method's own gap, and on each side the charge that HSE06 makes stable there, among those found. The cores' own bands keep their filling.", "cell": "A periodic cell of 576 atoms, 13.5 Å long along the line, has two straight dislocations of opposite sign, joined by a ribbon of intrinsic stacking fault. Each lies 16 Å from the nearest other, and the cell was strained to cancel its mean stress, except along the line. The two cores are chemically unlike, and can carry opposite charges, which shifts each one's electrostatic potential. One dislocation takes the defect.", "method": "Plane-wave PAW DFT in our DFT code, at 0 K, with no vibrations or spin–orbit coupling. Every run has a cutoff of 330 eV (the middle of its fade, and below the program's default for many elements), with our DFT code's larger frozen core for As, and Gaussian smearing of 0.01 eV. r²SCAN relaxed the structures, at its own lattice. The values in HSE06 and a dielectric-dependent r²SCAN hybrid (10.7% exact exchange, which is 1/ε∞ in r²SCAN) are single points on those. Each supercell's energy follows our DFT code's search for lower electronic states, magnetic ones included. The reference is a perfect supercell of 576 atoms with the same length along the line. Forces are under 0.02 eV/Å, at the k-point (¼, ¼, ¼). Charged cells have Kumagai and Oba's correction, with r²SCAN's static permittivity (a mean of 9.4), and the two cells are aligned by the potential at the atoms farthest from the cores. A charge counts only where our own test finds its carriers bound to the defect, and not spread through the cell or along a core. A carrier that only a hybrid's own relaxation would trap is missed.", "search": "At the core the learned potential PET-MAD made 68 relaxations, from unlike sites and from random leaps. At each charge of the main search another learned potential relaxed 47 starts. DFT relaxed 20 structures: the lowest of those and some sites picked for their strain or bonding, and at other charges its own lowest and some with a bond opened. The perfect crystal was searched likewise, with 3 in DFT.", "known_errors": "This kind of calculation missed its small check against measurements. In Si, r²SCAN binds neutral O 44% and neutral B 90% more strongly than measured, and neutral Au 53% more weakly, though measurements average over sites. A weaker check of sites, mostly against images of nitride alloys, passed with 9 of 10: in eight cases in GaN, AlN and diamond (four from one experiment) r²SCAN puts the solute on the observed side of the core, as its size alone would, and in GaN it picks the dislocation that gathers more Al, but not the one that gathers more Mg. Binding energies in other hosts, and the charge levels, are unchecked. In 15 repeats, a cell with 1.8 times the atoms changed r²SCAN's binding by 0.025 eV (3%) on average, and by up to 0.08 eV (20%) for a charged dopant in GaAs. In 5, a longer line changed it by 0.016 eV (1%) on average. In 29 random cases, two searches from different seeds, one twice as wide and neither with exchanges of atoms, gave main values within 0.05 eV in 25. For a vacancy and an interstitial in SiC they differed by 0.6 and 0.7 eV (19 and 66%). In 6 cases the energy at some charge differed by over 0.1 eV, so the other charges and the levels are less sure. On 67 bindings in 14 semiconductors, r²SCAN in VASP differed by 0.024 eV (2%) on average, and at most by 0.18 eV (43%), for Cu in InP. That leaves out five in which VASP ended in another spin state, and those in which it gave no value. In 58 tests of r²SCAN, PBEsol and RPBE on small cells, these settings gave forces within 0.5% of those at 600 eV with the default cores.", "doubts": ["Some of these results are doubtful; see the notes after them."], "charge": {"at_the_core": 0, "in_the_perfect_crystal": 0}, "binding_energy_eV": {"r²SCAN": 0.91, "HSE06": 0.93, "dielectric-dependent r²SCAN hybrid": 0.92}, "by_charge": {"+2": {"r²SCAN at the core": "leaves holes in a band", "r²SCAN in the perfect crystal": "leaves holes in a band"}, "0": {"r²SCAN at the core": "4 As at 2.29–2.38 Å, 0.0 μB", "r²SCAN in the perfect crystal": "4 As at 2.30 Å, 0.0 μB", "binding_eV": {"r²SCAN": 0.91, "HSE06": 0.93}}, "−1": {"r²SCAN at the core": "4 As at 2.31–2.46 Å, 1.0 μB", "r²SCAN in the perfect crystal": "not calculated"}, "−2": {"r²SCAN at the core": "5 As at 2.30–2.76 Å, 0.0 μB", "r²SCAN in the perfect crystal": "leaves electrons in a band"}}, "charge_levels": {"about": "Transitions between the charges that count, in eV above the perfect crystal's valence edge, so with no shallow, hydrogen-like ones. HSE06 has only the charges that r²SCAN makes stable, or nearly so, in or near its gap, at the core or in the crystal. The core's are given only within the window in which the clean core stays neutral, as judged by the clean array's bands and by opening a bond to trap two carriers.", "r²SCAN": {"crystal's_gap": 1.4, "in_the_perfect_crystal": "none found", "window": [0.11, 0.7], "at_the_core": "none found", "binding_eV_with_the_Fermi_level_at_the_window's_ends": [0.91, 0.91]}, "HSE06": {"crystal's_gap": 1.84, "in_the_perfect_crystal": "none found", "window": [0.12, 1.16], "at_the_core": {"0/−2": 1.07}, "binding_eV_with_the_Fermi_level_at_the_window's_ends": [0.93]}}, "by_place": {"about": "r²SCAN's binding at each unlike place that it relaxed, with the charge 0 there and in the perfect crystal.", "columns": ["x from the core's middle (Å)", "y", "the clean site's volume (% over the crystal's)", "nearest atoms", "binding (eV)"], "rows": [[0.4, 2.7, 6.0, "4 As at 2.29–2.38 Å", 0.91], [0.4, 2.7, 6.9, "4 As at 2.30–2.38 Å", 0.91], [-1.8, 0.1, -0.2, "4 As at 2.32–2.36 Å", 0.62], [-1.8, 0.1, 6.4, "4 As at 2.32–2.36 Å", 0.61], [1.6, 0.0, 6.2, "4 As at 2.31–2.36 Å", 0.55], [-2.0, 0.1, -0.2, "4 As at 2.29–2.32 Å", 0.12], [-6.9, -8.3, 0.0, "4 As at 2.30 Å", 0.0, "between the dislocations"], [0.9, -5.7, -3.1, "4 As at 2.27–2.29 Å", -0.51]]}, "structures_in_r²SCAN": {"about": "Of the main states. Atoms are given in Å from the guest, with z along the line, and at the core y normal to {111}. The crystal's nearest neighbours are 2.07 Å apart. A Löwdin charge depends on its basis, and suits only a comparison of the two places.", "clean_core": {"period_ang": 6.77, "in_6.77_ang_of_line": {"rings_of_3_4_5_or_7_atoms": {"5": 3}, "atoms_without_their_four_usual_neighbours": {"As bonded to 1 As and 3 B": 2}}, "shortest_and_longest_bonds_ang": {"B–As": [2.01, 2.19], "As–As": [2.6, 2.6]}, "least_and_greatest_bond_angle_deg": [93, 125]}, "at_the_core": {"ang_from_the_core's_middle": 2.7, "side": "away from the extra half-plane (stretched)", "clean_site's_Voronoi_volume_percent_over_the_crystal's": 6.0, "clean_site's_neighbours": {"As": 4}, "nearest_atoms": "4 As at 2.29–2.38 Å", "ang_off_its_site": 0.1, "host_atoms_that_moved_over_0.3_bonds": 0, "Lowdin_charge_e": 0.27, "moment_added_to_the_cell_muB": 0.0, "atoms": ["Al 0.00 0.00 0.00", "As 1.20 -0.70 -1.82", "As 0.05 2.35 -0.13", "As -2.22 -0.68 -0.46", "As 1.26 -0.73 1.89", "B -3.03 0.10 1.29", "B 1.29 -2.73 -1.34", "B 0.08 0.02 3.36", "B -0.96 2.92 1.55", "B 0.06 0.03 -3.50", "B 3.12 0.08 -1.63", "B 2.06 2.90 -0.03", "B -0.95 2.91 -1.89", "As -1.96 -0.62 2.96", "B 3.16 0.08 1.82", "As -0.50 -3.55 -0.66", "B -2.35 -2.73 -0.72"]}, "in_the_perfect_crystal": {"nearest_atoms": "4 As at 2.30 Å", "ang_off_its_site": 0.0, "host_atoms_that_moved_over_0.3_bonds": 0, "Lowdin_charge_e": 0.28, "moment_added_to_the_cell_muB": 0.0, "relaxation_volume_from_the_cell's_pressure_ang3": 16.9, "atoms": ["Al 0.00 0.00 0.00", "As 1.09 -0.77 1.87", "As 1.09 -0.77 -1.87", "As -2.17 -0.77 0.00", "As 0.00 2.30 0.00", "B 0.01 -0.01 3.44", "B 0.01 -0.01 -3.44", "B -2.99 -0.01 1.72", "B -2.99 -0.01 -1.72", "B -0.99 2.82 1.72", "B -0.99 2.82 -1.72", "B 1.99 2.82 0.00", "B -2.00 -2.82 0.00", "B 2.99 -0.01 1.73", "B 1.00 -2.82 1.73", "B 2.99 -0.01 -1.73", "B 1.00 -2.82 -1.73"]}}, "notes_on_the_results": {"doubts": ["In r²SCAN the clean cell would itself take up charge at that Fermi level, so the neutral line isn't the true reference there."]}, "run_times": ["r²SCAN relaxation of the host alone in the dipole's cell, with a search for lower electronic states, in our DFT code (576 atoms): 33 s on one H100.", "a search of a defect's sites and shapes, with the learned potential PET-MAD, 2 runs (576 atoms): 245 to 333 s each on 16 vCPUs (AMD EPYC 9755).", "r²SCAN relaxation of the defect in the dipole's cell, with a search for lower electronic states, in our DFT code, 20 runs (576 atoms): 20 to 52 s each on one H100.", "relaxations with a learned potential, and not DFT, 7 runs (576 atoms): 4 to 12 s each on one shared H100.", "r²SCAN relaxation of the host after the guest has left, in the dipole's cell, with a search for lower electronic states, in our DFT code, 3 runs (576 atoms): 21 to 25 s each on one H100.", "HSE06 single point of the defect in the dipole's cell, with a search for lower electronic states, in our DFT code, 2 runs (576 atoms): 36 to 37 s each on one H100.", "HSE06 single point of the host alone in the dipole's cell, with a search for lower electronic states, in our DFT code (576 atoms): 39 s on one H100.", "r²SCAN relaxation of carriers that the clean core traps, in the dipole's cell, with a search for lower electronic states, in our DFT code, 2 runs (576 atoms): 25 to 28 s each on one H100.", "HSE06 single point of carriers that the clean core traps, in the dipole's cell, with a search for lower electronic states, in our DFT code (576 atoms): 38 s on one H100.", "dielectric-dependent r²SCAN hybrid single point of the defect in the dipole's cell, with a search for lower electronic states, in our DFT code (576 atoms): 48 s on one H100.", "dielectric-dependent r²SCAN hybrid single point of the host alone in the dipole's cell, with a search for lower electronic states, in our DFT code (576 atoms): 48 s on one H100.", "r²SCAN relaxation of the host alone in the perfect supercell, with a search for lower electronic states, in our DFT code (576 atoms): 20 s on one H100.", "r²SCAN relaxation of the defect in the perfect supercell, with a search for lower electronic states, in our DFT code, 3 runs (576 atoms): 20 to 26 s each on one H100.", "HSE06 single point of the defect in the perfect supercell, with a search for lower electronic states, in our DFT code (576 atoms): 37 s on one H100.", "HSE06 single point of the host alone in the perfect supercell, with a search for lower electronic states, in our DFT code (576 atoms): 38 s on one H100.", "dielectric-dependent r²SCAN hybrid single point of the defect in the perfect supercell, with a search for lower electronic states, in our DFT code (576 atoms): 53 s on one H100.", "dielectric-dependent r²SCAN hybrid single point of the host alone in the perfect supercell, with a search for lower electronic states, in our DFT code (576 atoms): 47 s on one H100."]}